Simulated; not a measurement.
{"property": "migration barrier of a dopant or an impurity", "host": "Al2O3", "host_structure": "θ-phase", "guest": "F", "defect": "interstitial F", "charge": -1, "unpaired_electrons": 0, "choice_of_charge": "A rough first look in r²SCAN tried the charges +1 and −1. This one was taken as the lowest of those over part of the gap. It needn't be the stable one at a given Fermi level.", "definition": "The highest point of the lowest path that was found on which the guest can travel without end in at least one direction, counted from the defect's lowest form (a form is a relaxed local minimum), at a fixed charge and spin. As for diffusion in equilibrium, the path needn't pass through that form, though a guest that starts there has to get out of it first. The guest may take a host atom's site while that atom stays beside it (within 3.3 Å for the lowest form, unless the path has a lower one, and about 4.7 Å on the way, or 0.3 Å more in the larger cell). It leaves out the energy to form the defect, and any trapping at others.", "method": "Plane-wave PAW DFT in our DFT code, on the host's r²SCAN lattice, with the supercell fixed and all atoms free. Forms were relaxed from many starts and joined by climbing-image elastic bands, in r²SCAN at 420 eV, in 100 sites with one mean-value k-point. The search then went on from its low forms and hops in 240 sites with the Γ point. In all it took 87 relaxations and 46 bands in r²SCAN. r²SCAN's barrier is from single points on the deciding structures, at 520 eV with one mean-value k-point. HSE06's adds to each of those the change from r²SCAN to HSE06 in the 100-site cell, where both relaxed the forms and the bands. HSE06 had no search of its own. The barrier has no spin polarisation. Single points at 420 eV, with the searches' k-points, then tested the lowest form and the highest saddle against r²SCAN's triplet and, if that lay under 2.5 eV above, against a start with opposite spins. Warnings about magnetism can come from those. A charged cell has a uniform background, and no correction, which would nearly cancel in a barrier. There is no zero-point, thermal, spin–orbit or added dispersion term.", "known_errors": "Against measured barriers of interstitials, r²SCAN missed 13 in covalent semiconductors, mostly silicon, by 0.11 eV on average (at worst 0.75 too low); 5 of H, Li and He in TiO₂, SnO₂ and In₂O₃ by 0.42 eV on average (at worst 1.15 too low); and 10 loosely measured ones, most in nitrides, by 0.43 eV on average (at worst 1.15 too low). HSE06 did about as well. None was of a halogen or in HfO₂, ZrO₂ or Al₂O₃, and a measured barrier can include trapping or be along a harder direction. The search can miss a lower form or path. A second one, with other random starts and twice the effort, moved 3 of 97 barriers by over 0.1 eV. VASP, on the same structures, came within 0.02 eV of 18 r²SCAN barriers of closed-shell defects in hosts with a gap, on average, and 0.11 at worst.", "migration_barrier_eV": {"r2SCAN": 0.69, "HSE06": 0.68}, "r2SCAN_barrier_is_for_travel": "along [0 1 0]", "directions": {"about": "These are r²SCAN's as relaxed, and those by extent count from form A. Directions and planes are in the conventional cell, and stand for their equivalents, which together may span more dimensions than one path does. All but the lowest had a lighter search, and so are upper bounds.", "r2SCAN_barriers_by_extent_of_travel_eV": {"along [0 1 0]": 0.69, "within the (0 0 1) plane": 1.8, "in all three dimensions": 2.2}}, "path": {"about": "Structures and energies here are r²SCAN's as relaxed, before the final single points, and energies count from form A. A letter stands for all of a form's copies by symmetry, and a hop may be taken either way. Up to five of the lowest forms are listed, with those on the path. Other atoms than those named may lie well off their sites.", "forms": {"A": {"r2SCAN_energy_eV": 0.0, "is": "F between the sites. Nearest to the guest are 2 Al at 1.79 Å and 1 O at 2.19 Å."}, "B": {"r2SCAN_energy_eV": 1.18, "is": "F 1.0 Å from a site of O, with a displaced O atom 2.2 Å from it. Nearest to the guest are 2 Al at 1.76 to 1.85 Å and 1 O at 2.18 Å."}, "C": {"r2SCAN_energy_eV": 1.37, "is": "F between the sites, with a displaced O atom 2.2 Å from it. Nearest to the guest are 2 Al at 1.81 to 1.83 Å, 1 Al at 2.11 Å and 2 O at 2.15 to 2.16 Å."}, "D": {"r2SCAN_energy_eV": 1.63, "is": "F between the sites. Nearest to the guest are 2 Al at 1.70 Å."}, "E": {"r2SCAN_energy_eV": 1.8, "is": "F between the sites. Nearest to the guest are 2 Al at 1.72 to 1.73 Å."}}, "hops": [{"hop": 1, "between": ["A", "A"], "largest_moves": "F by 2.2 Å", "r2SCAN_energies_along_it_eV": [0.0, 0.45, 0.69, 0.59, 0.23, 0.0], "is_the_highest": true}], "a_sequence_of_hops_that_repeats": [1], "at_the_highest_saddle": "Nearest to the guest are 2 Al at 1.93 Å and 2 O at 2.18 Å."}, "r2SCAN_as_relaxed_by_sites_in_the_supercell_eV": {"100": 0.76, "240": 0.69, "100, for the larger cell's form and saddle": 0.76}, "structures": {"about": "The cells are the host's r²SCAN ones. The atoms are those within 4.5 Å of the guest, in Å from it, as r²SCAN relaxed them. The saddle needn't lie beside the lowest form.", "space_group": "C2/m (12)", "conventional_cell_ang": [[11.807, 0.0, 0.0], [0.0, 2.909, 0.0], [-1.365, 0.0, 5.451]], "supercell_ang": [[2.729, 8.728, -10.903], [2.729, -8.728, -10.903], [-13.171, 0.0, 5.451]], "lowest_form": ["F 0.00 0.00 0.00", "Al 1.08 -1.37 0.41", "Al 1.08 1.37 0.41", "O -2.19 0.00 -0.05", "O 0.89 -1.56 -1.36", "O 0.89 1.56 -1.36", "O 2.18 0.00 0.78", "O -0.20 -1.52 1.76", "O -0.20 1.52 1.76", "Al 1.07 0.00 -2.40", "Al -2.06 -1.47 1.09", "Al -2.06 1.47 1.09", "Al -2.16 0.00 -1.79", "Al -0.35 0.00 3.06", "O -0.79 0.00 -2.98", "O -2.18 0.00 2.45", "O -1.69 -2.89 -0.08", "O -1.69 2.89 -0.08", "O 2.04 -2.86 0.73", "O 2.04 2.86 0.73", "O 2.92 0.00 -2.11", "O 1.50 0.00 3.39", "Al 1.09 -2.95 -2.45", "Al 1.09 2.95 -2.45", "O -3.03 -1.49 -2.12", "O -3.03 1.49 -2.12", "Al -2.07 -2.91 -1.80", "Al -2.07 2.91 -1.80", "Al 3.94 0.00 1.04", "Al -0.33 -2.90 3.05", "Al -0.33 2.90 3.05", "O 1.20 -1.45 -3.82", "O 1.20 1.46 -3.82", "O -3.91 -1.53 0.81", "O -3.91 1.53 0.81", "O -0.78 -2.92 -3.05", "O -0.78 2.92 -3.05", "O -2.18 -2.93 2.43", "O -2.18 2.94 2.43", "Al 3.82 -1.47 -1.79", "Al 3.82 1.47 -1.79", "Al 1.13 -4.33 0.43", "Al 1.13 4.33 0.43"], "highest_saddle": ["F 0.00 0.00 0.00", "Al -1.50 -0.70 -0.99", "Al 1.50 0.70 0.99", "O 1.88 0.81 -0.76", "O -1.88 -0.81 0.76", "O 0.26 0.73 2.38", "O -0.26 -0.73 -2.38", "Al -1.61 0.74 1.79", "Al 1.61 -0.74 -1.79", "O -1.22 2.20 0.62", "O 1.22 -2.20 -0.62", "Al -1.57 2.19 -1.10", "Al 1.57 -2.19 1.10", "O -2.49 0.73 -1.39", "O 2.49 -0.73 1.39", "O -0.24 2.17 -2.33", "O 0.24 -2.17 2.33", "Al 1.65 2.25 -1.81", "Al -1.65 -2.25 1.81", "O 2.48 2.16 1.42", "O -2.48 -2.16 -1.42", "O -1.72 -0.73 3.19", "O 1.72 0.73 -3.19", "Al 0.12 -0.72 3.72", "Al -0.12 0.72 -3.72", "O -3.44 0.84 1.53", "O 3.44 -0.84 -1.53", "O 1.25 3.65 -0.61", "O -1.25 -3.65 0.61", "Al 1.60 3.64 1.11", "Al -1.60 -3.64 -1.11", "O -1.70 2.20 3.12", "O 1.70 -2.20 -3.12", "Al 0.14 2.17 3.72", "Al -0.14 -2.17 -3.72", "Al -1.54 3.64 1.74", "Al 1.54 -3.65 -1.74", "Al 4.11 0.75 -1.14", "Al -4.11 -0.75 1.14", "O 0.30 3.65 2.36", "O -0.30 -3.65 -2.36", "O 3.49 2.34 -1.58", "O -3.49 -2.34 1.58"]}, "warnings_in_any_run_including_those_set_aside": {"cutoff_below_recommended": "The cutoff of 420 eV is below the recommended 500 eV.", "neb_end_point": "The first end point is at least 1.206 eV higher than another geometry on the same side of the energy maximum, so the barrier from this end point is underestimated.", "lost_moment": "An atom or the cell lost its initial magnetic moment."}, "run_times": ["a first look at one charge, with several r²SCAN relaxations side by side, in our DFT code (101 atoms): 103 s on 16 vCPUs (AMD EPYC).", "a stretch of the search, which is many r²SCAN relaxations and elastic bands, in our DFT code, 2 runs (101 to 241 atoms): 1,100 to 2,857 s each on 16 vCPUs (AMD EPYC).", "r²SCAN single point, in our DFT code, 2 runs (101 atoms): 15 s each on 16 vCPUs (AMD EPYC).", "r²SCAN single point, at the higher cutoff and on the finer mesh, in our DFT code, 2 runs (241 atoms): 29 to 40 s each on 16 vCPUs (AMD EPYC).", "relaxations in r²SCAN and then in HSE06, in our DFT code (101 atoms): 62 s on 16 vCPUs (AMD EPYC).", "elastic bands in r²SCAN and then in HSE06, with their ends' relaxations, in our DFT code (101 atoms): 238 s on 16 vCPUs (AMD EPYC).", "HSE06 single point, in our DFT code (101 atoms): 35 s on 16 vCPUs (AMD EPYC).", "r²SCAN single points that test a closed shell against spin-polarised states, in our DFT code, 3 runs (101 to 241 atoms): 33 to 79 s each on 16 vCPUs (AMD EPYC)."]}